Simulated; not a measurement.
{"material": "amorphous W₆₈Fe₁₆Mo₁₆", "nominal_atomic_percent": {"Fe": 16.0, "Mo": 16.0, "W": 68.0}, "how_its_cells_were_made": "The learned potential PET-OMat-S 1.0 cooled 6 melts of about 100 atoms (starting temperature 2800 to 2900 K) at 22 to 65 K/ps, with its pressure corrected to DFT's, to 45% of their starting temperature, and then to 300 K in a few ps. VASP, in r²SCAN at one k-point, with collinear spin from a ferromagnetic start, then relaxed each glass's atoms and volume at 0 K. So fast a quench leaves more disorder than a real glass has, and the composition may really crystallise or unmix.", "cell": "Number 4 of 6. One cell's values scatter about the glass's.", "atoms_in_the_cell": {"Fe": 16, "Mo": 16, "W": 68}, "structure": {"method": "A learned potential's quench, relaxed in r²SCAN by VASP.", "cubic_cell_side_angstrom": 11.594, "positions_angstrom": {"Fe": [[4.33, 1.72, 7.22], [5.9, 8.95, 4.59], [8.64, 8.35, 10.12], [8.98, 9.78, 0.85], [5.31, 0.71, 2.01], [6.64, 5.42, 7.31], [8.46, 0.53, 7.36], [6.81, 9.45, 11.07], [1.93, 1.14, 8.24], [11.21, 5.48, 5.06], [8.49, 1.96, 9.96], [6.22, 7.27, 9.68], [9.46, 3.83, 3.29], [6.57, 2.58, 6.88], [0.03, 0.45, 6.83], [2.92, 3.53, 8.37]], "Mo": [[0.94, 0.87, 1.65], [2.08, 2.55, 5.89], [0.89, 5.49, 0.1], [6.08, 2.55, 11.54], [6.23, 9.73, 1.97], [0.45, 3.11, 3.75], [0.46, 5.62, 2.65], [10.48, 0.6, 0.12], [3.3, 6.75, 10.73], [7.2, 6.95, 5.29], [1.95, 7.16, 4.56], [6.4, 4.43, 4.44], [2.7, 0.12, 5.9], [8.7, 3.19, 7.94], [7.32, 4.76, 1.7], [3.97, 8.95, 9.64]], "W": [[10.83, 9.71, 10.21], [1.89, 11.33, 10.54], [1.84, 10.05, 3.44], [3.94, 8.35, 3.15], [5.52, 8.13, 7.19], [3.91, 1.69, 9.68], [7.62, 0.31, 0.75], [4.78, 3.57, 2.14], [3.47, 5.88, 1.97], [3.45, 9.31, 5.81], [0.48, 9.93, 0.9], [10.46, 10.51, 2.85], [10.48, 3.74, 10.16], [4.42, 6.56, 5.32], [4.5, 10.91, 3.9], [1.25, 8.19, 10.35], [7.81, 9.51, 6.08], [3.45, 4.1, 10.96], [9.71, 11.16, 5.26], [7.73, 7.31, 0.63], [9.72, 1.38, 2.91], [10.62, 7.73, 0.96], [5.11, 11.22, 10.98], [8.39, 8.76, 3.4], [1.33, 10.24, 8.19], [11.35, 8.12, 3.47], [8.06, 5.1, 9.95], [9.74, 5.32, 0.83], [8.62, 11.08, 9.99], [11.49, 7.78, 7.89], [6.1, 6.83, 2.75], [3.05, 4.31, 4.18], [6.89, 9.82, 8.59], [6.44, 1.0, 8.91], [9.08, 6.27, 3.34], [3.48, 1.54, 0.6], [2.92, 1.4, 3.22], [4.91, 8.15, 0.53], [2.55, 7.66, 7.63], [8.03, 1.94, 5.12], [4.52, 4.05, 6.41], [5.92, 11.41, 6.24], [0.34, 3.11, 7.9], [9.9, 7.74, 5.72], [8.7, 4.78, 5.73], [0.46, 0.59, 4.39], [3.35, 10.49, 1.3], [5.59, 5.48, 11.51], [4.1, 10.96, 8.22], [4.26, 5.83, 8.45], [5.12, 1.92, 4.61], [0.55, 9.56, 5.75], [8.36, 7.26, 7.88], [1.29, 5.44, 9.19], [10.44, 6.66, 10.1], [7.29, 11.32, 3.68], [9.93, 9.98, 7.76], [5.75, 3.7, 9.07], [10.94, 0.84, 9.13], [8.7, 2.84, 0.57], [10.46, 2.6, 5.77], [7.13, 2.29, 2.66], [1.89, 7.79, 1.48], [2.05, 3.55, 1.66], [11.16, 3.14, 1.2], [10.38, 5.3, 7.67], [1.27, 2.54, 10.55], [1.85, 5.24, 6.6]]}}, "density": {"method": "The volume that VASP's r²SCAN gave after the learned potential's quench.", "known_error": "Against 31 measured amorphous metals it was 3% high on average, and its root-mean-square error in a change was 9%.", "g_per_cm3": 15.9}}